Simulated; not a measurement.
{"formula": "Na2PaCl6", "space_group": "P4_2/mnm", "property": "band gap", "method": {"name": "HSE06, without phonons or spin–orbit coupling", "program": "dft", "known_error": "We have no test on such magnets, and in our tests on four magnetic dioxides of actinides HSE06 missed the measured gap by 0.3 eV on average."}, "notes": ["The least direct gap is taken within one spin.", "Spin–orbit coupling, which is left out, splits a partly filled f shell, and may change this gap markedly.", "The remaining notes are on the crystal's structure and ground state.", "Few compounds of Pa have been made, so a missing competing phase is likelier than usual.", "A partly filled 5f shell has several states in r²SCAN, and a calculation can end in one that is up to 0.1 eV per atom above the lowest, with another gap and another ranking of the magnetic orders.", "r²SCAN puts the filled 5f levels of protactinium too high and the empty ones too low, so the real gap may be much wider than r²SCAN's, as it was by 1.5 to 2 eV in our tests of three dioxides.", "r²SCAN+rVV10 can choose the wrong magnetic order, or give one to a crystal that really has none."], "caution": "The crystal's structure or ground state is in some doubt; see the notes after the results.", "values": {"band_gap_eV": 3.46, "gap_type": "indirect, but nearly direct", "valence_top_at": "Γ", "conduction_bottom_at": "A", "least_direct_gap_eV": 3.47, "least_direct_gap_at": "A", "band_gap_with_spin_orbit_eV": null}, "structure": {"cell": {"a": 6.412, "c": 12.277}, "sites": [["Na", "4e", 0, 0, 0.334], ["Pa", "2a", 0, 0, 0], ["Cl", "4f", 0.2926, 0.2926, 0], ["Cl", "8j", 0.3029, 0.3029, 0.3402]], "relaxed_in": "r²SCAN+rVV10", "starting_structure": "a calculated one from the Open Quantum Materials Database"}, "ground_state": {"method": "r²SCAN+rVV10", "program": "dft", "energy_above_hull_meV_per_atom": 0, "band_gap_eV": 1.32, "band_gap_with_spin_orbit_eV": 1.09, "magnetic_order": "ferromagnetic", "kind_of_order_is_decided_in_this_method": false}, "notes_on_the_results": {"notes": ["Both edges belong to the majority spin.", "HSE06 with spin–orbit coupling isn't set up here for magnets. The change that the coupling makes in r²SCAN+rVV10 would leave a gap of 3.23 eV, but what it does to this partly filled shell there needn't hold in HSE06.", "The remaining notes are on the crystal's structure and ground state.", "The ground state's moments on protactinium are the spins alone, without the orbital moments that spin–orbit coupling brings. The real moments on protactinium, and their order, may be quite different, or they may vanish.", "The magnetic order is undecided, since the lowest states are too close to rank with confidence."]}, "run_times": {"this_property": ["HSE06 single point with band energies (18 atoms, 18 k-points, bands at 4 k-points, spin-polarised): 2.3 min on 16 vCPUs (AMD EPYC 9R45).", "HSE06 single point with band energies (18 atoms, 18 k-points, bands at 4 k-points, spin-polarised): 3.0 min on 32 vCPUs (AMD EPYC).", "PBEsol+U single point, 2 runs (18 atoms, 8 k-points, spin-polarised): 15 to 24 s each on 4 vCPUs (Intel Xeon).", "PBEsol+U search for the lowest filling of the orbitals (18 atoms, 8 k-points, spin-polarised, light settings): 40 s on 4 vCPUs (Intel Xeon 6975P-C).", "Together these used 2.3 vCPU-hours."]}}